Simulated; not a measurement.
{"reaction": "[MoCl(OH)₃(H₂O)₂] + H⁺ + e⁻ ⇌ [MoCl(OH)₂(H₂O)₃]", "what": "Reduction of Mo(IV) with 1 × chloride, at a net charge of 0, to Mo(III), with a proton for each electron", "ligand": {"name": "chloride", "as_a_neutral_molecule": "HCl", "SMILES_without_its_movable_protons,_and_with_its_donors_numbered": "[Cl-:1]"}, "about": "An equilibrium in water at 25 °C and infinite dilution, of the sort that decides what wet etches, cleans and polishes dissolve and keep in solution. A complex here has one central atom, and is given in its lowest form found, with whatever number of bound waters that has. Ions and ligands are crossed to fill series, so many of these species would really precipitate, polymerise or react further, or form too slowly to be seen, and none of that is considered.", "series": ["Reduction of M(IV) with 1 × chloride, at a net charge of 0, to M(III), with a proton for each electron", "Reduction of Mo(IV) with 1 × L, at a net charge of 0, to Mo(III), with a proton for each electron", "Reduction of Mo(IV) with n × chloride, at a net charge of 0, to Mo(III), with a proton for each electron", "Reduction of Mo(IV) with 1 × chloride, at a net charge of q, to Mo(III), with a proton for each electron"], "method": {"solvent": "There are two models of the water, both inside a continuum. The fuller one gives each solute 12 explicit outer waters, beyond any that are bound to its centre. The other has no outer waters. The continuum has no hydrogen bonds, and hydrates small or highly charged ions too weakly, so without outer waters a reaction that neutralises charge is often too favourable by many powers of ten.", "structures": "The learned potential OrbMol-v2, with a cheap continuum and corrections from DFT, searched the number of bound waters, the donors, the protons' places, the shape and the conformation. The lowest forms were then relaxed in B3LYP-D4 by PySCF, in C-PCM water with SMD's radii, with def2-SVP on H to F, def2-TZVP on heavier atoms (less the main groups' f functions), and diffuse functions on N, chalcogens and halogens. They were ranked by their free energy in ωB97M-V, the main method, less 8 kJ/mol for each bound water, which is our estimate of its gain from outer waters. The lowest was given outer waters, as were any close second and any likely form with one or two more bound waters, which may last only among outer ones. The lowest of those was then taken, by that method and the potential's vibrations, or by DFT's own where those were in doubt. It's used in every method. The model with no outer waters uses the form from which that cluster was begun, which needn't be its own lowest. Except under its clusters, a species is described below as it is with no outer waters.", "outer_waters": "The learned potential searched about 250 arrangements of the outer waters on that form, and B3LYP-D4 relaxed the whole of the likeliest cluster in which the solute keeps its protons and ligands. Its vibrations are from one-sided differences of DFT's forces, less the potential's estimate of their anharmonic error. A solute X has the chemical potential of X(H₂O)₁₂, less that of (H₂O)₁₂ at a twelfth of the liquid's concentration. One minimum so stands for the liquid's many arrangements. Bound waters may come off as it relaxes, which leaves more than 12 outer ones, and those further ones are subtracted at water's own chemical potential. The solute's conformation isn't searched again among the waters, so it may keep an inner hydrogen bond that they would really open. A free ligand, or an ion with only water's ligands, usually has the mean of two or three independent searches. Any CCSD(T) value with outer waters is ωB97M-V's, plus what CCSD(T) changes in the reaction without them, in which each proton is for this counted as H₃O⁺ less H₂O. There is none if a species has another form among the waters.", "free_energies": "All methods share the terms for nuclear motion: a rigid rotor with B3LYP-D4's unscaled harmonic vibrations, from differences of its forces, with Grimme's free-rotor entropy for modes under about 100 cm⁻¹. Small imaginary wavenumbers, which waters' nearly free turns often give, count as real. The terms include the spin's multiplicity and the symmetry number, which for a complex and its clusters is that of its donors on the nearest ideal polyhedron, halved if it's chiral and its ligand isn't. A linear complex has the whole molecule's, if that is larger. Other forms, conformers and orbital degeneracy aren't counted. Solutes are at 1 mol/L, and water is the pure liquid.", "stand_ins": "So it searched again, with a closed-shell element standing in for the centre, for the outer waters of [MoCl(OH)₃(H₂O)₂], and for the outer waters of [MoCl(OH)₂(H₂O)₃]. DFT relaxed both results with the real element, and the second was taken if it was clearly lower or a new form.", "energies": "Final energies are single points by PySCF, in the def2-TZVPD basis with density fitting, in SMD's continuum of water at 25 °C, with SMD18's radii for Br and I and at least 2 Å for each metal. Elements past Kr have def2's scalar-relativistic core potentials, and there is no other relativity, no spin–orbit coupling and no counterpoise correction. The second continuum is C-PCM, with 1.2 times the van der Waals radii (1.32 Å for H, and at least 2.4 Å for metals) and no surface tensions. The values in a vacuum are on the same structures. There most ions with two or more negative charges don't bind their last electrons, which only the basis holds in. Open shells are unrestricted. Several fillings of the centre's open shell were tried where its levels lie close.", "water": "With outer waters, a water molecule's chemical potential is the step from (H₂O)₁₂ to (H₂O)₁₃, by the means of about 16 searches of each. Without them, it's that of one molecule in the continuum, at 55.34 mol/L.", "electrons": "The electron is at the standard hydrogen electrode, with H₂ gas at 1 bar calculated in the same method.", "properties": "Charges, spins and Wiberg's bond orders are of ωB97M-V's orbitals in SMD, in intrinsic atomic orbitals that are built on the free atoms' Hartree–Fock orbitals. The frontier levels are that calculation's too, where the lowest empty one is often a diffuse state, and the dipole is about the centre of mass.", "tests": "Of 464 species that were searched again with twice the starts, 13 came out over 14 kJ/mol lower with outer waters, which is 2.5 powers of ten in a constant, and 13 as much higher. The largest fall was 25 kJ/mol. Of 925 searches of outer waters on ions that had several, 1 ended over 25 kJ/mol above their middle one, or the lower of two. Such a stray is left out, but wouldn't be noticed in a complex with a ligand, which nearly always has only one. In 189 reactions with no outer waters, ωB97M-V/def2-QZVPPD was 2.9 kJ/mol from the main method on average (4.2% of their free energies' mean size). In 189 reactions with no outer waters, ωB97M-V by Psi4 was 0.9 kJ/mol from the main method on average (1.3% of their free energies' mean size).", "runs": "The runs below include those on rival forms, whose warnings needn't apply to the forms that are used."}, "results": [{"model": "with 12 outer waters", "equation": "[MoCl(OH)₃(H₂O)₂] + H⁺ + e⁻ ⇌ [MoCl(OH)₂(H₂O)₃]", "known_error": "Against 76 potentials that were measured, or follow from measured constants, ωB97M-V's values with 12 outer waters were 0.20 V off on average (34% of their mean size), with a mean error of +0.12. The other methods' average misses were: PBE0-D3(BJ) 0.19, r²SCAN-D4 0.31, CCSD(T) 0.08 (on 12). Between like-charged cases that differ only in the ion or the ligand, the 104 changes were off by 35% of their measured mean size, and 96% of the 83 of 0.2 V or more had the right sign. Within one oxidation state, the 46 changes were off by 14% of their measured mean size, and 100% of the 35 of 0.2 V or more had the right sign. The check of ωB97M-V, whose marks were 0.3 V, 50% and 85%, was passed. For the 4 with this case's charges, the mean error was +0.08. For the 6 with this ligand, the mean error was +0.02, with a standard deviation of 0.19. Too few have this ion to give an error for those.", "scatter": "Independent searches of one solute's outer waters scatter by about 6 kJ/mol, which here is a standard deviation of about 0.08 in the value.", "standard potential against the hydrogen electrode, in V": {"ωB97M-V": 0.01, "PBE0-D3(BJ)": -0.04, "r²SCAN-D4": -0.33}, "agreement": "The 3 methods differ in sign, and span 0.34. They share the structures and the model of the water, whose errors aren't in that spread."}, {"model": "with no outer waters", "equation": "[MoCl(OH)₃(H₂O)₂] + H⁺ + e⁻ ⇌ [MoCl(OH)₂(H₂O)₃]", "known_error": "Against 76 potentials that were measured, or follow from measured constants, ωB97M-V's values with no outer waters were 0.47 V off on average (83% of their mean size), with a mean error of +0.43. The other methods' average misses were: PBE0-D3(BJ) 0.36, r²SCAN-D4 0.27, LC-ωPBE-D3(BJ) 0.44, CCSD(T) 0.29 (on 12). Between like-charged cases that differ only in the ion or the ligand, the 104 changes were off by 29% of their measured mean size, and 99% of the 83 of 0.2 V or more had the right sign. Within one oxidation state, the 46 changes were off by 18% of their measured mean size, and 100% of the 35 of 0.2 V or more had the right sign. The check of ωB97M-V, whose marks were 0.3 V, 50% and 85%, was missed. For the 4 with this case's charges, the mean error was +0.25. For the 6 with this ligand, the mean error was +0.51, with a standard deviation of 0.38. Too few have this ion to give an error for those.", "standard potential against the hydrogen electrode, in V": {"ωB97M-V": -0.26, "PBE0-D3(BJ)": -0.38, "r²SCAN-D4": -0.66, "LC-ωPBE-D3(BJ)": -0.22}, "agreement": "The 4 methods agree in sign, and span 0.44, or 169% of ωB97M-V's value. They share the structures and the model of the water, whose errors aren't in that spread.", "in_another_continuum": {"ωB97M-V in C-PCM": -0.38}}], "change_per_unit_of_pH_V": -0.059, "free_energy's_parts_kJ_per_mol, with H₂ as the reductant": {"ωB97M-V energy in a vacuum": 140.7, "ωB97M-V SMD solvation": -131.6, "B3LYP-D4 nuclear motion, with spin and symmetry": 16.1, "total with no outer waters": 25.3, "ωB97M-V change to the model with outer waters": -25.9, "total with 12 outer waters": -0.7}, "species": [{"species": "[MoCl(OH)₃(H₂O)₂]", "spin": "triplet", "spins_tried": ["triplet", "singlet"], "ωB97M-V_⟨S²⟩": 2.01, "coordination_number": 6, "shape": "distorted octahedral", "opposite_each_other": ["Cl and H₂O", "H₂O and OH", "OH and OH"], "bonds_to_the_centre": [{"donor": "Cl", "B3LYP-D4_lengths_Å": [2.407], "ωB97M-V_bond_orders": [0.62]}, {"donor": "OH", "B3LYP-D4_lengths_Å": [1.913, 1.954, 1.954], "ωB97M-V_bond_orders": [0.87, 0.75, 0.75]}, {"donor": "H₂O", "B3LYP-D4_lengths_Å": [2.206, 2.316], "ωB97M-V_bond_orders": [0.28, 0.22]}], "ωB97M-V_charges_e": {"Mo": 1.61, "Cl": -0.57, "OH, on average": -0.45, "H₂O, on average": 0.16}, "ωB97M-V_spin_on_the_centre": 1.89, "most_positive_proton": {"on": "O", "ωB97M-V_charge_e": 0.443, "B3LYP-D4_bond_length_Å": 0.973}, "ωB97M-V_levels_eV": {"highest filled": -8.62, "lowest empty": 0.373}, "ωB97M-V_dipole_D": 10.26, "ωB97M-V_SMD_solvation_energy_kJ_per_mol": -138.4, "B3LYP-D4_zero_point_energy_kJ_per_mol": 235.8, "symmetry_number": 1, "searched": {"relaxations by the learned potential": 264, "constitutions ranked by DFT": 13, "forms that DFT began to relax": 14}, "other_forms": [{"form": "[MoCl(OH)₃(H₂O)]", "spin": "triplet", "shape": "trigonal bipyramidal", "donors": {"Cl": 1, "OH": 3, "H₂O": 1}, "free_energy_above_it_with_no_outer_waters_kJ_per_mol": {"ωB97M-V": -0.6, "PBE0-D3(BJ)": -6.1, "r²SCAN-D4": -0.2, "LC-ωPBE-D3(BJ)": -2.6}}, {"form": "[MoOCl(OH)(H₂O)₃]", "spin": "singlet", "shape": "octahedral", "donors": {"Cl": 1, "O": 1, "H₂O": 3, "OH": 1}, "free_energy_above_it_with_no_outer_waters_kJ_per_mol": {"ωB97M-V": 17.9, "PBE0-D3(BJ)": 38.0, "r²SCAN-D4": 51.6, "LC-ωPBE-D3(BJ)": 38.2}}], "B3LYP-D4_harmonic_wavenumbers_cm⁻¹": "107 112 126 132 157 164 174 186 204 220 235 274 303 321 350 360 399 407 472 546 579 591 635 665 721 729 770 1558 1580 3722 3741 3742 3760 3763 3795 3824", "B3LYP-D4_atoms_Å": "Mo 0.000 0.000 0.000; Cl 0.123 1.918 1.449; O -1.851 0.300 -0.376; O 0.880 0.912 -1.488; O 2.239 -0.464 0.373; O -0.125 -1.755 -1.331; O -0.071 -1.274 1.480; H -2.266 1.071 0.048; H 1.292 1.773 -1.310; H 2.794 -0.415 -0.423; H 2.417 -1.329 0.778; H 0.411 -1.701 -2.141; H 0.092 -2.611 -0.922; H 0.117 -0.939 2.372", "forms_compared_with_outer_waters": {"about": "Each is from its own search, and as DFT left it. Their free energies are by ωB97M-V and the learned potential's vibrations, and are unsure by about 10 kJ/mol. ", "forms": [{"form": "[MoCl(OH)₃(H₂O)₂]", "spin": "triplet", "shape": "octahedral", "donors": {"Cl": 1, "OH": 3, "H₂O": 2}, "free_energy_kJ_per_mol": 0}, {"form": "[MoCl(OH)₃(H₂O)]", "spin": "triplet", "shape": "trigonal bipyramidal", "donors": {"Cl": 1, "OH": 3, "H₂O": 1}, "free_energy_kJ_per_mol": 16}]}, "its_clusters_with_outer_waters": [{"hydrogen_bonds_given_to_the_outer_waters": 5, "hydrogen_bonds_taken_from_them": 5, "ωB97M-V_charge_on_them_e": 0.07, "B3LYP-D4_bonds_to_the_centre_Å": {"Cl": [2.42], "OH": [1.927, 1.963, 1.975], "H₂O": [2.136, 2.265]}, "ωB97M-V_chemical_potential_less_that_with_no_outer_waters_kJ_per_mol": -8.7}], "the_first_cluster's_B3LYP-D4_atoms_Å": "Mo 0.000 0.000 0.000; Cl -0.365 1.980 1.342; O -1.802 0.081 -0.676; O 0.934 0.988 -1.432; O 2.143 -0.224 0.699; O 0.367 -1.751 -1.167; O -0.271 -1.140 1.575; H -2.352 0.825 -0.379; H 1.260 1.904 -1.248; H 2.739 -0.298 -0.089; H 2.321 -1.044 1.248; H -0.103 -1.927 -2.034; H 0.708 -2.604 -0.783; H -0.315 -0.700 2.439; O 0.374 -3.703 -5.276; H -0.107 -4.538 -5.391; H 1.258 -3.970 -4.981; O -0.874 -2.016 -3.480; H -0.673 -1.087 -3.758; H -0.424 -2.610 -4.125; O -0.756 -3.759 1.707; H -1.588 -3.959 1.213; H -0.647 -2.772 1.648; O 2.132 3.420 -0.866; H 2.591 3.082 -0.058; H 2.839 3.561 -1.513; O -3.007 -4.178 0.179; H -2.971 -5.014 -0.308; H -2.989 -3.472 -0.520; O 2.735 -2.516 1.923; H 2.417 -3.102 1.203; H 2.183 -2.792 2.691; O -0.239 0.616 -3.865; H 0.220 0.790 -3.003; H 0.430 0.784 -4.545; O 3.376 -0.143 -1.741; H 3.344 -1.000 -2.192; H 2.478 0.253 -1.874; O -3.012 -2.171 -1.671; H -2.671 -1.352 -1.239; H -2.372 -2.293 -2.404; O 0.992 -3.518 3.886; H 1.327 -4.342 4.271; H 0.296 -3.796 3.253; O 1.290 -3.959 0.004; H 0.521 -4.077 0.628; H 1.388 -4.790 -0.483; O 3.235 2.277 1.399; H 4.195 2.150 1.345; H 2.856 1.379 1.273"}, {"species": "[MoCl(OH)₂(H₂O)₃]", "spin": "quartet", "spins_tried": ["quartet"], "ωB97M-V_⟨S²⟩": 3.76, "coordination_number": 6, "shape": "octahedral", "opposite_each_other": ["Cl and H₂O", "H₂O and OH", "H₂O and OH"], "bonds_to_the_centre": [{"donor": "Cl", "B3LYP-D4_lengths_Å": [2.45], "ωB97M-V_bond_orders": [0.56]}, {"donor": "OH", "B3LYP-D4_lengths_Å": [2.03, 2.032], "ωB97M-V_bond_orders": [0.64, 0.63]}, {"donor": "H₂O", "B3LYP-D4_lengths_Å": [2.23, 2.256, 2.257], "ωB97M-V_bond_orders": [0.27, 0.25, 0.25]}], "ωB97M-V_charges_e": {"Mo": 1.35, "Cl": -0.63, "H₂O, on average": 0.16, "OH, on average": -0.6}, "ωB97M-V_spin_on_the_centre": 2.8, "most_positive_proton": {"on": "O", "ωB97M-V_charge_e": 0.438, "B3LYP-D4_bond_length_Å": 0.972}, "ωB97M-V_levels_eV": {"highest filled": -7.55, "lowest empty": 0.486}, "ωB97M-V_dipole_D": 20.46, "ωB97M-V_SMD_solvation_energy_kJ_per_mol": -269.9, "B3LYP-D4_zero_point_energy_kJ_per_mol": 259.9, "symmetry_number": 1, "searched": {"relaxations by the learned potential": 132, "constitutions ranked by DFT": 4, "forms that DFT began to relax": 7}, "B3LYP-D4_harmonic_wavenumbers_cm⁻¹": "25 40 70 100 107 112 118 127 138 152 168 180 186 192 277 319 325 329 390 407 445 496 533 586 593 626 727 730 1577 1580 1582 3730 3736 3738 3789 3792 3805 3810 3811", "B3LYP-D4_atoms_Å": "Mo 0.000 0.000 0.000; Cl 1.501 -1.665 -0.987; O -0.601 0.523 -2.111; O -1.263 1.692 0.717; O 0.424 -0.358 1.953; O 1.713 1.466 -0.085; O -1.622 -1.215 0.148; H -0.821 1.453 -2.285; H 1.273 0.015 2.232; H -1.002 2.046 1.584; H -1.906 -1.584 -0.701; H 2.428 1.274 -0.715; H -1.334 2.461 0.127; H 0.019 0.264 -2.813; H 1.478 2.398 -0.232", "its_clusters_with_outer_waters": [{"hydrogen_bonds_given_to_the_outer_waters": 7, "hydrogen_bonds_taken_from_them": 6, "ωB97M-V_charge_on_them_e": -0.02, "B3LYP-D4_bonds_to_the_centre_Å": {"Cl": [2.467], "OH": [2.062, 2.071], "H₂O": [2.201, 2.215, 2.227]}, "ωB97M-V_chemical_potential_less_that_with_no_outer_waters_kJ_per_mol": -34.6}], "the_first_cluster's_B3LYP-D4_atoms_Å": "Mo 0.000 0.000 0.000; Cl -0.394 -2.362 -0.594; O -1.226 0.692 -1.725; O 0.332 2.133 0.429; O 1.180 -0.434 1.634; O 1.779 0.063 -1.318; O -1.704 0.057 1.175; H -1.511 1.627 -1.597; H 2.106 -0.684 1.428; H 0.454 2.271 1.408; H -2.210 -0.769 1.139; H 1.497 0.122 -2.265; H -0.414 2.702 0.096; H -0.710 0.652 -2.568; H 2.329 0.867 -1.146; O 0.525 0.156 -3.727; H 0.764 0.571 -4.568; H 0.313 -0.794 -3.919; O -0.075 -2.479 -3.782; H -0.938 -2.695 -4.170; H -0.220 -2.521 -2.812; O -1.440 0.613 3.777; H -0.920 -0.158 4.091; H -1.557 0.415 2.803; O 0.969 1.823 2.991; H 1.174 0.939 2.556; H 0.131 1.624 3.466; O 4.610 1.623 1.543; H 4.036 1.997 0.839; H 4.222 1.946 2.391; O 3.437 2.450 3.932; H 2.490 2.290 3.690; H 3.505 3.406 4.073; O -3.408 2.128 1.142; H -2.810 1.328 1.146; H -3.337 2.482 2.056; O -1.827 3.189 -0.705; H -2.022 4.086 -1.011; H -2.514 2.950 -0.018; O -3.073 2.825 3.870; H -2.530 3.611 4.029; H -2.464 2.064 4.006; O 0.266 -1.622 3.846; H 0.648 -1.225 3.009; H 1.010 -1.667 4.465; O 2.908 2.409 -0.522; H 3.106 3.125 -1.144; H 1.994 2.572 -0.196; O 3.927 -1.008 1.210; H 4.070 -1.188 0.269; H 4.225 -0.070 1.335"}], "run_times": ["a search by a learned potential (OrbMol-v2, with a cheap continuum), with single points and forces by B3LYP-D4 in C-PCM water in PySCF, 3 runs (15 to 17 atoms): 133 to 190 s each on 8 vCPUs (AMD EPYC, Intel Xeon).", "relaxation of the likeliest forms by B3LYP-D4 in C-PCM water, in PySCF, 3 runs (14 to 15 atoms): 313 to 699 s each on 8 vCPUs (AMD EPYC, Intel Xeon).", "a search by a learned potential (OrbMol-v2, with a cheap continuum), with single points by B3LYP-D4 in C-PCM water in PySCF (3 atoms): 18 s on 8 vCPUs (AMD EPYC).", "relaxation of the likeliest forms by B3LYP-D4 in C-PCM water, in PySCF (3 atoms): 17 s on 4 vCPUs (AMD EPYC).", "vibrations by B3LYP-D4 in C-PCM water, in PySCF, 2 runs (2 to 3 atoms): 5 to 7 s each on 4 vCPUs (AMD EPYC).", "def2-TZVPD single points in PySCF, in four functionals in SMD water, and in ωB97M-V also in C-PCM and a vacuum, 14 runs (2 to 15 atoms): 5 to 519 s each on 4 vCPUs (AMD EPYC, Intel Xeon).", "vibrations by B3LYP-D4 in C-PCM water, in PySCF, 4 runs (11 to 15 atoms): 138 to 197 s each on 16 vCPUs (AMD EPYC).", "a search of outer waters by a learned potential (OrbMol-v2, with a cheap continuum), 3 runs (47 to 51 atoms): 569 to 1,090 s each on 32 vCPUs (AMD EPYC, Intel Xeon).", "relaxation with outer waters by B3LYP-D4 in C-PCM water, in PySCF, 6 runs (47 to 51 atoms): 583 to 2,566 s each on 16 vCPUs (AMD EPYC, Intel Xeon).", "a search of outer waters by a learned potential (OrbMol-v2, with a cheap continuum), with a closed-shell stand-in for the centre, 3 runs (47 to 51 atoms): 930 to 1,143 s each on 32 vCPUs (AMD EPYC).", "def2-TZVPD single points in PySCF, in three functionals in SMD water, 3 runs (47 to 51 atoms): 953 to 1,336 s each on 16 vCPUs (AMD EPYC, Intel Xeon).", "vibrations with outer waters by B3LYP-D4 in C-PCM water, in PySCF, 6 runs (50 to 51 atoms): 1,295 to 1,778 s each on 32 vCPUs (AMD EPYC, Intel Xeon).", "relaxation by B3LYP-D4 in C-PCM water, in PySCF (2 atoms): 17 s on 4 vCPUs (AMD EPYC)."]}